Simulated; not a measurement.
{"formula": "Ta3Mo5", "space_group": "Im-3m", "property": "relaxed structure and formation energy", "method": {"name": "r²SCAN", "program": "dft", "known_error": "On alloys and other crystals with few anions or none in our tests, it missed measured formation enthalpies by 0.05 eV per atom and volumes by 1.5% on average. Its competing phases and elements may have used any of our builds. Put on one zero, their energies agreed within 0.13 meV per atom in nine of ten, but about one magnetic run in fifty ended in another state."}, "notes": ["A learned potential took the relaxation's first steps, and DFT finished it. No distortion of lower symmetry was looked for, except any that an order of spins or orbitals brings, so the crystal may be unstable against one.", "The values with spin–orbit coupling rest on a further run, with no atom moved. All the others leave it out.", "The hull is built from a list of measured and predicted phases of these elements, in the same method. Most of those were relaxed by a learned potential and then loosely by DFT, which in a few left the potential's cell as it was.", "In our tests the cohesive energies of 22 transition metals missed by 0.4 eV per atom on average, and a compound carries its elements' errors in proportion.", "The states at the Fermi level are averaged over about 0.1 eV.", "A label such as Mo1 counts that element's sites, in the structure's order.", "The formation energy is relative to bcc Ta and bcc Mo."], "structure": {"cell": {"a": 6.396}, "sites": [["Ta", "6b", 0, 0.5, 0.5], ["Mo", "2a", 0, 0, 0], ["Mo", "8c", 0.25, 0.25, 0.25]], "relaxed_in": "r²SCAN", "before_relaxation": {"source": "a calculated one from the Alexandria database", "space_group": "Im-3m", "cell": {"a": 6.427}, "sites": [["Ta", "6b", 0, 0.5, 0.5], ["Mo", "2a", 0, 0, 0], ["Mo", "8c", 0.25, 0.25, 0.25]]}}, "values": {"formation_energy_eV_per_atom": -0.166, "energy_above_hull_meV_per_atom": 27, "cohesive_energy_eV_per_atom": 6.67, "band_gap_eV": 0.0, "states_at_fermi_level_per_eV_per_atom": 0.47, "unenhanced_sommerfeld_coefficient_mJ_per_K2_per_mol_of_atoms": 1.11, "density_g_per_cm3": 12.98, "volume_Å3_per_atom": 16.35, "magnetic_order": "none", "formation_energy_with_spin_orbit_eV_per_atom": -0.173, "band_gap_with_spin_orbit_eV": 0.0, "states_at_fermi_level_with_spin_orbit_per_eV_per_atom": 0.47, "dimensions_of_bonding": 3, "is_polar": false, "nearest_neighbours_Å": {"Mo–Mo": 2.77, "Ta–Mo": 2.77}, "neighbours": {"Ta": "10 Mo (8 at 2.77 and 2 at 3.20 Å) and 4 Ta at 3.20 Å", "Mo1": "8 Mo at 2.77 Å and 6 Ta at 3.20 Å", "Mo2": "6 Ta at 2.77 Å and 8 Mo (2 at 2.77 and 6 at 3.20 Å)"}, "lowest_mixture_of_other_formulas": [{"formula": "Ta2Mo3", "space_group": "I4/mmm", "share_of_atoms": 0.625, "formation_energy_eV_per_atom": -0.199, "structure_is_from": "Alexandria"}, {"formula": "TaMo2", "space_group": "I4/mmm", "share_of_atoms": 0.375, "formation_energy_eV_per_atom": -0.182, "structure_is_from": "OQMD"}], "energy_above_that_mixture_meV_per_atom": 27}, "notes_on_the_results": {"notes": ["Another structure of this formula, one from Alexandria in space group Immm, lies 23 meV per atom below the crystal. That structure has a formation energy of −0.189 eV per atom and 16.4 Å³ per atom, and is listed with 8 atoms in its primitive cell. On its own mesh of k-points, that structure's gap is zero in r²SCAN.", "No lower state came from starting with parallel spins. The first, coarse run had moments, which died in the relaxation."]}, "run_times": {"relaxation_and_ground_state": ["The learned potential PET-MAD, first guess at the structure, which DFT may not use (8 atoms): 11 s on 4 vCPUs (AMD EPYC).", "r²SCAN single point, 5 runs (8 atoms): from 6 s (7×7×7 k-mesh, light settings) to 9 s (9×9×9 k-mesh) on 4 vCPUs (AMD EPYC), summing to 40 s.", "r²SCAN relaxation, 2 runs (8 atoms, 7×7×7 k-mesh, spin-polarised, 4 steps): 6 to 7 s each on 16 vCPUs (AMD EPYC).", "r²SCAN single point with band energies (8 atoms, 7×7×7 k-mesh, bands at 72 k-points): 9 s on 4 vCPUs (AMD EPYC).", "r²SCAN single point with density of states (8 atoms, 6×6×6 k-mesh, 12×12×12 k-mesh for the density of states): 10 s on 4 vCPUs (AMD EPYC).", "r²SCAN+SOC single point with density of states (8 atoms, 6×6×6 k-mesh, 12×12×12 k-mesh for the density of states): 11 s on 16 vCPUs (AMD EPYC).", "Together these used 11 vCPU-minutes."]}}